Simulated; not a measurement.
{"formula": "K3AlO3", "space_group": "C2/m", "property": "Seebeck coefficient against doping and temperature", "of": {"carriers": "holes"}, "method": {"name": "Boltzmann equation at a constant relaxation time, on r²SCAN's bands with spin–orbit coupling", "program": "The DFT code and BoltzTraP2 26.3.1", "known_error": "In our only tests with gaps over 1 eV in r²SCAN, on three oxides and TiCoSb, whose gaps reach 2.2 eV, it fell short of all 14 measured coefficients, typically by a third."}, "notes": ["BoltzTraP2 interpolated the bands from 129 k-points that symmetry leaves distinct, and misses further points near the edges by about 1 meV.", "Each mass is that of one parabolic band with as many holes and the same conductivity or Seebeck coefficient.", "The values without an axis are for grains of all orientations side by side. In so low a symmetry the axes are the conductivity's principal ones, which are found anew at each doping and temperature.", "While one sign of carrier conducts, the coefficient depends on how the relaxation time changes with energy, and not on its length. The second set of values has scattering in proportion to the density of states, which in doped crystals missed measurements by more, nearly always falling short, and sometimes had the wrong sign.", "Doping only moves the Fermi level in the static crystal's bands, which is crude at 10²¹ per cm³. Phonon drag and polarons are left out, and whether the crystal can be so doped or so heated isn't calculated.", "The remaining notes are on the crystal's structure and ground state.", "The gap in r²SCAN is typically 20 to 30% too narrow, by our tests."], "caution": "Some of these results are doubtful; see the notes after them.", "structure": {"cell": {"a": 6.977, "b": 10.969, "c": 6.433, "beta": 102.7}, "sites": [["K", "4g", 0, 0.1952, 0], ["K", "4h", 0, 0.2659, 0.5], ["K", "4i", 0.3718, 0, 0.1472], ["Al", "4i", 0.1623, 0, 0.6455], ["O", "4i", 0.0993, 0, 0.3541], ["O", "8j", 0.2171, 0.3687, 0.2378]], "relaxed_in": "r²SCAN", "starting_structure": "a calculated one from the Materials Project"}, "values": {"net_doping_per_cm3": [1e+18, 1e+19, 1e+20, 1e+21], "seebeck_coefficient_microvolt_per_K": {"300 K": [786, 588, 390, 195], "600 K": [845, 647, 449, 250], "900 K": [874, 675, 477, 278]}, "seebeck_coefficient_with_scattering_by_density_of_states_microvolt_per_K": {"300 K": [721, 523, 327, 144], "600 K": [823, 625, 427, 234], "900 K": [870, 672, 474, 277]}, "seebeck_coefficient_by_axis_microvolt_per_K": {"best conducting": {"300 K": [792, 594, 396, 200], "600 K": [844, 646, 448, 248], "900 K": [871, 673, 474, 275]}, "second": {"300 K": [812, 613, 415, 220], "600 K": [873, 675, 476, 278], "900 K": [896, 698, 500, 300]}, "third": {"300 K": [744, 546, 347, 148], "600 K": [798, 600, 401, 200], "900 K": [826, 628, 429, 229]}}, "conductivity_over_relaxation_time_1e18_per_ohm_m_s": {"300 K": [0.0015, 0.015, 0.15, 1.4], "600 K": [0.00087, 0.0087, 0.086, 0.81], "900 K": [0.00063, 0.0063, 0.063, 0.6]}, "conductivity_over_relaxation_time_by_axis_1e18_per_ohm_m_s": {"best conducting": {"300 K": [0.0026, 0.026, 0.26, 2.3], "600 K": [0.0015, 0.015, 0.15, 1.4], "900 K": [0.0011, 0.011, 0.11, 1.0]}, "second": {"300 K": [0.0011, 0.011, 0.1, 0.97], "600 K": [0.00073, 0.0073, 0.073, 0.71], "900 K": [0.0006, 0.006, 0.06, 0.59]}, "third": {"300 K": [0.001, 0.0099, 0.097, 0.78], "600 K": [0.00039, 0.0039, 0.038, 0.34], "900 K": [0.00022, 0.0022, 0.022, 0.2]}}, "fermi_level_below_the_valence_band_top_eV": {"300 K": [-0.18, -0.12, -0.06, 0.0], "600 K": [-0.43, -0.31, -0.19, -0.06], "900 K": [-0.68, -0.5, -0.32, -0.14]}, "conductivity_mass_in_electron_masses": {"300 K": [18, 18, 18, 21], "600 K": [32, 32, 33, 35], "900 K": [45, 45, 45, 47]}, "seebeck_mass_in_electron_masses": {"300 K": [9.7, 9.6, 9.6, 9.2], "600 K": [7.6, 7.6, 7.6, 7.3], "900 K": [6.3, 6.3, 6.3, 6.1]}, "highest_power_factor_over_relaxation_time_1e10_W_per_m_K2_s": {"300 K": 5.1, "600 K": 5.1, "900 K": 4.6}, "doping_at_that_power_factor_per_cm3": {"300 K": 1e+21, "600 K": 1e+21, "900 K": 1e+21}, "seebeck_coefficient_at_that_power_factor_microvolt_per_K": {"300 K": 195, "600 K": 250, "900 K": 278}, "gap_of_these_bands_eV": 3.65}, "ground_state": {"method": "r²SCAN", "program": "dft", "energy_above_hull_meV_per_atom": 0, "magnetic_order": "none"}, "notes_on_the_results": {"notes": ["The holes are so heavy that they may hop rather than move in bands, which the calculation assumes.", "The bands have a gap of 3.65 eV, against a gap of 3.65 eV without spin–orbit coupling.", "Within 0.3 eV of their top, the valence bands have maxima at the zone-boundary point k = (0, 1, 0.5) (one valley), at Γ (one valley, 0.02 eV lower), at the zone-boundary point k = (0, 1, 0) (one valley, 0.08 eV lower) and at the zone-boundary point k = (0, 1, 0) (one valley, 0.10 eV lower). Here k is in the reciprocal axes of the conventional cell. Valleys with a barrier of under 15 meV between them count as one.", "The highest power factor is sought among the dopings of 10¹⁷ to 10²¹ per cm³ that give the coefficient the carriers' own sign, and leave the Fermi level within 0.5 eV of the gap. At 300, 600 and 900 K it is still rising at one of those limits.", "The remaining notes are on the crystal's structure and ground state.", "Learned potentials relaxed some other structures of this formula and put them higher, and DFT didn't calculate them, so one may still be lower."]}, "run_times": {"this_property": ["r²SCAN+SOC single point with band energies, 3 runs (14 atoms, 48 k-points): from 9 s (bands at 32 k-points) to 20 s (bands at 55 k-points) on 16 vCPUs (AMD EPYC), summing to 48 s.", "BoltzTraP2, band interpolation and Boltzmann transport (14 atoms, 11 bands, 129 irreducible k-points): 7 s on 4 vCPUs (AMD EPYC).", "BoltzTraP2, band interpolation and search for valleys (14 atoms, 11 bands, 129 irreducible k-points): 3 s on 4 vCPUs (AMD EPYC).", "Together these used 13 vCPU-minutes."]}}